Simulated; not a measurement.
{"material": "amorphous Nb₀.₇B₀.₃O₂.₂ on Si", "family": "amorphous insulators on silicon, germanium and other cubic channels", "design": {"channel": "Si", "host": "Nb", "guest": "B", "share": 0.3, "nitrogen": 0}, "what": "one cell of amorphous Nb₀.₇B₀.₃O₂.₂", "formula": "Nb24B10O75", "method": "Quenched from the melt with the learned potential PET-MAD, which also gave the vibrations, and relaxed with its cell in r²SCAN (our DFT code). The gap with vibrations is from one snapshot, so its difference from the gap at rest is noisy. A gap is at Γ. It passes over one filled level for every 20 anions, and up to as many empty ones that are spread over fewer than ten atoms. Our DFT code is version 0.2.0, and VASP is version 6.6.1, in our patched build r10. PET-MAD gives forces in two ways, as the gradient of its energy and by a quicker direct prediction, which needn't agree with it. This cell was quenched with the gradient, and the glasses in the method's own check against measurements with the direct forces. The optical permittivity is from r²SCAN in VASP.", "check_against_measurements": {"summary": "This method failed its check, against internal photoemission from one group on 12 channels and photoemission from seven groups on silicon. Between channels, a change in the insulator's conduction edge over the channel's valence edge was 0.68 eV off (root mean square), where 0.5 was allowed and predicting no change gives 0.70. A change of insulator was 0.69 eV off for electrons, against 0.64, and 0.87 for holes, against 0.92. Without silica, both were about twice as far off as predicting no change. Against internal photoemission, the conduction edges of insulators other than silica lay 0.5 eV too low on silicon, on average, and 0.5 eV too high on germanium. Barriers for holes were 0.7 eV too high on average, and Al₂O₃'s and HfO₂'s on silicon 0.9 to 2.3 eV too high. Nine of the alloy channels weren't compared, SiGe among them. The channel's gap, which the barrier for electrons subtracts, is unchecked, as are the density, the permittivity and the bonds.", "properties": {}}, "caveats": ["By our own rule, a cell is partly crystallised if its cations' strongest Bragg peak is over half a perfect crystal's. Glassy ones have 0.15 to 0.4 of it, and some lie between.", "The hybrid's gaps of these glasses can miss those of real films by about 2 eV either way. Silica's is 9.9 eV against a measured 8.9 (Afanas'ev and Stesmans, 2000)."], "quench_ps": 13.8, "partly_crystallised": false, "density_g_cm3": 3.306, "optical_permittivity_zz": 3.502, "gap_ev": {"r2scan": 3.558, "hse06": 4.576, "dielectric_dependent_pbe0": 5.662, "dielectric_dependent_pbe0_with_vibrations": 5.495}, "cations": {"B": {"anions_around": 3.0, "median_bond_angstrom": 1.366}, "Nb": {"anions_around": 5.292, "median_bond_angstrom": 1.926}}, "largest_force_left_ev_angstrom": 0.051, "structure_from_learned_potential": {"lattice_angstrom": [[12.168, 0.0, 0.0], [0.0, 12.168, 0.0], [0.0, 0.0, 12.168]], "sites_fractional": [["B", 0.1932, 0.5291, 0.2043], ["O", 0.6259, 0.6504, 0.1801], ["Nb", 0.1429, 0.8537, 0.3813], ["O", 0.2409, 0.5309, 0.3043], ["O", 0.1394, 0.7933, 0.0876], ["O", 0.1057, 0.735, 0.475], ["O", 0.7557, 0.571, 0.7525], ["O", 0.3934, 0.6174, 0.8053], ["O", 0.0048, 0.0017, 0.9486], ["B", 0.0182, 0.507, 0.9614], ["O", 0.0745, 0.1191, 0.5968], ["O", 0.5166, 0.239, 0.7618], ["O", 0.1799, 0.2383, 0.2928], ["O", 0.5415, 0.7266, 0.9401], ["B", 0.6662, 0.5055, 0.7548], ["Nb", 0.5027, 0.6156, 0.4815], ["O", 0.4116, 0.8472, 0.7562], ["O", 0.5698, 0.5564, 0.7952], ["Nb", 0.0112, 0.7078, 0.1524], ["Nb", 0.7119, 0.1904, 0.0247], ["O", 0.2731, 0.8132, 0.3169], ["O", 0.7615, 0.4917, 0.2464], ["O", 0.3979, 0.1151, 0.9937], ["O", 0.5265, 0.0107, 0.5372], ["O", 0.3775, 0.2987, 0.1676], ["O", 0.9707, 0.182, 0.1553], ["O", 0.6999, 0.0849, 0.127], ["Nb", 0.6034, 0.0954, 0.4556], ["O", 0.9809, 0.5891, 0.5891], ["O", 0.7357, 0.7993, 0.2886], ["O", 0.8619, 0.1837, 0.9593], ["O", 0.5691, 0.2522, 0.9994], ["O", 0.8587, 0.7753, 0.6358], ["O", 0.4153, 0.6762, 0.1377], ["Nb", 0.5191, 0.1505, 0.8806], ["Nb", 0.7977, 0.4793, 0.0988], ["Nb", 0.7492, 0.6461, 0.3034], ["O", 0.47, 0.4882, 0.0297], ["O", 0.2903, 0.1522, 0.465], ["O", 0.5496, 0.8665, 0.1911], ["O", 0.944, 0.815, 0.0368], ["Nb", 0.1531, 0.3309, 0.8231], ["O", 0.0471, 0.6179, 0.9701], ["Nb", 0.3035, 0.0395, 0.0855], ["O", 0.4706, 0.7292, 0.367], ["O", 0.3277, 0.0016, 0.6737], ["O", 0.3431, 0.3748, 0.3689], ["O", 0.0265, 0.7862, 0.2763], ["O", 0.9462, 0.6566, 0.8108], ["Nb", 0.5072, 0.7329, 0.7801], ["B", 0.0307, 0.6822, 0.8751], ["O", 0.62, 0.2359, 0.5439], ["O", 0.9634, 0.8961, 0.4641], ["Nb", 0.8882, 0.0179, 0.4143], ["B", 0.3162, 0.4823, 0.3724], ["O", 0.6485, 0.6166, 0.4145], ["O", 0.2319, 0.9566, 0.9527], ["Nb", 0.3518, 0.2227, 0.3253], ["Nb", 0.4188, 0.7926, 0.2334], ["O", 0.6517, 0.768, 0.7474], ["Nb", 0.956, 0.7076, 0.519], ["O", 0.0385, 0.2739, 0.7268], ["O", 0.0964, 0.5819, 0.1892], ["Nb", 0.0812, 0.1338, 0.2591], ["Nb", 0.1054, 0.8793, 0.9686], ["O", 0.3651, 0.5501, 0.4481], ["O", 0.6639, 0.1031, 0.8962], ["O", 0.1906, 0.9462, 0.5035], ["Nb", 0.6943, 0.9315, 0.2101], ["B", 0.0976, 0.1911, 0.6795], ["O", 0.0958, 0.7721, 0.856], ["O", 0.4903, 0.1892, 0.3732], ["B", 0.4017, 0.9599, 0.7453], ["O", 0.4662, 0.0207, 0.8095], ["O", 0.3488, 0.9039, 0.1333], ["O", 0.4316, 0.4323, 0.7428], ["Nb", 0.001, 0.1439, 0.0073], ["B", 0.4576, 0.5311, 0.7841], ["O", 0.761, 0.8764, 0.0727], ["B", 0.8358, 0.8344, 0.0029], ["Nb", 0.5493, 0.3386, 0.6249], ["Nb", 0.806, 0.7194, 0.7658], ["O", 0.2404, 0.4787, 0.1137], ["O", 0.2408, 0.4021, 0.7135], ["O", 0.1479, 0.087, 0.1056], ["O", 0.2047, 0.1817, 0.7183], ["Nb", 0.2305, 0.0732, 0.5775], ["O", 0.7613, 0.332, 0.0876], ["O", 0.8728, 0.6538, 0.397], ["Nb", 0.5513, 0.6226, 0.0544], ["O", 0.1026, 0.2294, 0.9364], ["O", 0.9401, 0.4619, 0.0243], ["O", 0.4968, 0.6838, 0.6142], ["O", 0.0757, 0.4481, 0.884], ["B", 0.3452, 0.3834, 0.6822], ["O", 0.3363, 0.0997, 0.2277], ["O", 0.9773, 0.1406, 0.3791], ["O", 0.6631, 0.4015, 0.7197], ["O", 0.5478, 0.4683, 0.5398], ["O", 0.1129, 0.9878, 0.2992], ["O", 0.3868, 0.3195, 0.603], ["O", 0.6913, 0.5429, 0.0097], ["Nb", 0.3517, 0.39, 0.0549], ["O", 0.29, 0.336, 0.9254], ["O", 0.7618, 0.0603, 0.4899], ["O", 0.8691, 0.6411, 0.1563], ["O", 0.8105, 0.8086, 0.8954], ["O", 0.8382, 0.9839, 0.277], ["O", 0.6251, 0.0163, 0.3216]]}, "structure_after_r2scan": {"lattice_angstrom": [[12.003, 0.133, 0.179], [0.133, 12.439, 0.115], [0.179, 0.115, 11.907]], "sites_fractional": [["B", 0.1909, 0.524, 0.2075], ["O", 0.6222, 0.6535, 0.1818], ["Nb", 0.1332, 0.8629, 0.3864], ["O", 0.2386, 0.5226, 0.3086], ["O", 0.1409, 0.7952, 0.0855], ["O", 0.11, 0.7383, 0.4772], ["O", 0.7627, 0.5682, 0.7539], ["O", 0.3924, 0.6061, 0.8146], ["O", 0.0026, 0.0026, 0.9575], ["B", 0.0219, 0.5106, 0.9625], ["O", 0.0779, 0.126, 0.5964], ["O", 0.5351, 0.2319, 0.7512], ["O", 0.1788, 0.2368, 0.2983], ["O", 0.5387, 0.7193, 0.9423], ["B", 0.6739, 0.5032, 0.7556], ["Nb", 0.5003, 0.6124, 0.4819], ["O", 0.4088, 0.8456, 0.7705], ["O", 0.5737, 0.5523, 0.7959], ["Nb", 0.0113, 0.7088, 0.153], ["Nb", 0.7064, 0.1885, 0.0284], ["O", 0.2663, 0.8272, 0.3115], ["O", 0.7604, 0.4928, 0.249], ["O", 0.3977, 0.1139, 0.9869], ["O", 0.5185, 0.0385, 0.5559], ["O", 0.3791, 0.2898, 0.1599], ["O", 0.9708, 0.1977, 0.1545], ["O", 0.6864, 0.0884, 0.1381], ["Nb", 0.6044, 0.1013, 0.4594], ["O", 0.9862, 0.5895, 0.5923], ["O", 0.7386, 0.7995, 0.2854], ["O", 0.8588, 0.182, 0.9618], ["O", 0.5656, 0.2496, 0.9894], ["O", 0.8563, 0.7722, 0.6334], ["O", 0.4079, 0.677, 0.1405], ["Nb", 0.5249, 0.1424, 0.873], ["Nb", 0.7953, 0.4688, 0.1009], ["Nb", 0.753, 0.6503, 0.2991], ["O", 0.4673, 0.4853, 0.0342], ["O", 0.3007, 0.1497, 0.467], ["O", 0.5457, 0.8688, 0.1941], ["O", 0.9426, 0.8114, 0.0308], ["Nb", 0.1555, 0.3376, 0.8149], ["O", 0.051, 0.6185, 0.9719], ["Nb", 0.3021, 0.0384, 0.0812], ["O", 0.4587, 0.7272, 0.369], ["O", 0.3136, 0.9929, 0.6884], ["O", 0.3468, 0.3671, 0.3642], ["O", 0.0234, 0.7863, 0.2771], ["O", 0.9481, 0.6588, 0.8131], ["Nb", 0.5002, 0.7252, 0.7794], ["B", 0.0331, 0.6845, 0.8761], ["O", 0.6351, 0.2458, 0.527], ["O", 0.9666, 0.8951, 0.4684], ["Nb", 0.8921, 0.0182, 0.4126], ["B", 0.319, 0.4725, 0.3712], ["O", 0.6462, 0.6242, 0.4157], ["O", 0.2295, 0.9597, 0.947], ["Nb", 0.3543, 0.2183, 0.3199], ["Nb", 0.4128, 0.7935, 0.2342], ["O", 0.6458, 0.7585, 0.7437], ["Nb", 0.958, 0.704, 0.5176], ["O", 0.0431, 0.2891, 0.7133], ["O", 0.0969, 0.5841, 0.1931], ["Nb", 0.0752, 0.1423, 0.2613], ["Nb", 0.1055, 0.8795, 0.9641], ["O", 0.3712, 0.5373, 0.4444], ["O", 0.6677, 0.0936, 0.9026], ["O", 0.1915, 0.9532, 0.501], ["Nb", 0.6886, 0.9323, 0.2133], ["B", 0.1024, 0.2032, 0.6718], ["O", 0.0971, 0.7726, 0.8526], ["O", 0.4976, 0.1854, 0.3604], ["B", 0.3975, 0.9557, 0.753], ["O", 0.4696, 0.0191, 0.8018], ["O", 0.3513, 0.9048, 0.1225], ["O", 0.4401, 0.4272, 0.7473], ["Nb", 0.0023, 0.1453, 0.0065], ["B", 0.462, 0.5242, 0.7892], ["O", 0.7617, 0.8877, 0.0706], ["B", 0.8338, 0.8366, 1.0], ["Nb", 0.5657, 0.3404, 0.6221], ["Nb", 0.8041, 0.7152, 0.7677], ["O", 0.2354, 0.4686, 0.1159], ["O", 0.2485, 0.4084, 0.7053], ["O", 0.1448, 0.0914, 0.1056], ["O", 0.21, 0.1917, 0.7117], ["Nb", 0.2338, 0.0729, 0.5806], ["O", 0.7527, 0.3276, 0.0916], ["O", 0.8727, 0.6496, 0.3988], ["Nb", 0.5457, 0.619, 0.0591], ["O", 0.0975, 0.23, 0.9237], ["O", 0.9433, 0.4649, 0.0292], ["O", 0.4835, 0.6806, 0.6167], ["O", 0.0789, 0.453, 0.8812], ["B", 0.3564, 0.3859, 0.6793], ["O", 0.3336, 0.0956, 0.2262], ["O", 0.9657, 0.1508, 0.3816], ["O", 0.6754, 0.4014, 0.7204], ["O", 0.5579, 0.4736, 0.5432], ["O", 0.0875, 0.9931, 0.3014], ["O", 0.4023, 0.3247, 0.5985], ["O", 0.6908, 0.5384, 0.0139], ["Nb", 0.3512, 0.3862, 0.0502], ["O", 0.2886, 0.3352, 0.9198], ["O", 0.7636, 0.0547, 0.4929], ["O", 0.8677, 0.6461, 0.1597], ["O", 0.8027, 0.8065, 0.8944], ["O", 0.8359, 0.9848, 0.2783], ["O", 0.6215, 0.0012, 0.3388]]}, "run_times": ["r²SCAN and HSE06 on the channel's crystal in our DFT code (8 atoms): 26 s on 16 vCPUs (Intel Xeon).", "melt and quench of the insulator on the channel with PET-MAD, 10 runs (219 atoms): 747 to 1,270 s each on 16 vCPUs (AMD EPYC, Intel Xeon).", "r²SCAN relaxation of the stack in our DFT code, 10 runs (219 atoms): 192 to 514 s each on 16 vCPUs (Intel Xeon).", "melt, quench and vibrations of the glass with PET-MAD, on its energy's gradient, 6 runs (109 atoms): 3,939 to 4,280 s each on 4 vCPUs (AMD EPYC).", "r²SCAN relaxation of the glass in our DFT code, 6 runs (109 atoms): 266 to 887 s each on 16 vCPUs (AMD EPYC, Intel Xeon).", "levels of the glass in our DFT code, once with HSE06 and twice with dielectric-dependent PBE0, 6 runs (109 atoms): 284 to 439 s each on 16 vCPUs (AMD EPYC)."]}